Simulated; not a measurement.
{"property": "adsorption energy", "adsorbate": "EtI", "adsorbate_name": "iodoethane", "adsorbate_formula": "C2H5I", "surface": "dried amorphous SiO₂, with strained, exposed Si and 1.4 free OH per nm²", "series": ["Adsorption of ethyl compounds, EtX, on dried amorphous SiO₂, with strained, exposed Si and 1.4 free OH per nm², changing the head group X", "Adsorption of EtI on amorphous SiO₂, changing how the surface is ended"], "definition": "The energy of the slab with one adsorbate, less those of the relaxed clean slab and the free adsorbate, so that a negative one means binding. It has no zero-point, thermal or spin–orbit term.", "method": "Plane-wave PAW DFT, with a dipole correction and Gaussian smearing of 0.01 eV, extrapolated to none. r²SCAN+rVV10 relaxed the slabs at a cutoff of 570 eV with the Γ point. rev-vdW-DF2, RPBE-D3, HSE06-D3 and ωB97M-V are self-consistent single points on those structures, at 510 eV (570 for ωB97M-V). D3 is the dftd3 library's, with zero damping for RPBE and Becke–Johnson damping for HSE06. The free adsorbate is in a box, at Γ. The DFT code's cutoffs are the middle of a smooth edge, and its single points have its search for lower electronic states. The slab's runs have no spin, and that with the adsorbate was tested for a magnetic state.", "slab": "The slab was cut from a glass that the learned potential PET-MAD-S 1.6 quenched from the melt, and that r²SCAN+rVV10 relaxed to zero stress. Its lower part is held, and the cut bonds there are capped with H or OH. That potential chose which silanols to condense, and annealed the top, and r²SCAN+rVV10 then chose among several forms. Its cell has 58 O, 29 Si and 8 H, and one adsorbate on one side, which is 0.69 per nm².", "search": "The learned potential PET-MAD with D3 proposed poses from 80 starts and 48 further moves. DFT took a few steps in 10 trials, and went on to relax 4. The search was for the whole molecule, and didn't look for its reactions, whose products may lie much lower. Starts were put in contact, so a barrier may lie between the gas and a structure here.", "known_errors": "Against 14 measured energies of small molecules on hydroxylated silica, r²SCAN+rVV10 failed our check. It missed them by 0.51 eV on average (95% of their mean), mostly binding too strongly, and changes between like cases by 0.30 eV (326%). The other methods' errors in the energies were 83% in rev-vdW-DF2, 78% in RPBE-D3, 101% in HSE06-D3 and 93% in ωB97M-V. All but one of those cases set a powder against the best site of a small patch of glass, which has deep hollows and strained Si. They leave out additions across a Si–O bond, by a rule made after the first results. On quartz, the one crystal, r²SCAN+rVV10's error was 5%. None of those adsorbates had I. In 76 adsorptions of molecules on silicon and, less often, its oxide and nitride, mostly weak ones, the mean differences from our values corrected to CCSD(T) were 8% (0.05 eV) for r²SCAN+rVV10, 10% for rev-vdW-DF2, 12% for ωB97M-V, 15% for RPBE-D3 and 17% for HSE06-D3. In 70 random cases, two searches that were at least as thorough as this one differed by over 0.05 eV in five (by up to 1.2 eV, or about 50%), and in a sixth only one of them found a minimum with the molecule whole. So a lower structure is missed in a few per cent or more. In 25 cases, 1.3 to 2 times the area moved the energy by 0.02 eV on average (1%), and 0.19 at most. In 27 cases on nine crystalline faces, a slab half as thick again moved it by 0.01 eV on average (1%) and 0.08 at most, but on rutile TiO₂(110) the thickness moved it by up to 0.3 eV (12%). ", "notes": ["This is one patch of 1.5 nm² of one glass, whose sites differ from each other and from other patches'. It has strained small rings, and hollows about 5 Å deep. Its two silanols are a vicinal pair, with no hydrogen bond. One top Si is strongly flattened, and may be unusually reactive.", "The energies here count from a higher, metastable form."], "adsorption_energy_eV": {"r²SCAN+rVV10": -0.64, "rev-vdW-DF2": -0.58, "RPBE-D3": -0.62, "HSE06-D3": -0.75, "ωB97M-V": -0.67}, "agreement": "The 5 functionals agree on the sign. They span 0.17 eV, or 27% of r²SCAN+rVV10's value.", "log10_of_the_desorption_rate_per_s": {"about": "Only an estimate, which takes the binding energy for the barrier. Its prefactor of 1e16 per second is assumed, and could be off by two or three powers of ten. Each 0.1 eV of error in the energy is about another, and r²SCAN+rVV10 mostly binds too strongly, so the true rate is probably higher, and may lie outside the range. A reaction may come first.", "150 °C": {"r²SCAN+rVV10": 8, "range_over_the_functionals": [7, 9]}, "300 °C": {"r²SCAN+rVV10": 10, "range_over_the_functionals": [9, 11]}}, "in_r²SCAN+rVV10": {"geometry": {"about": "A bond here is a distance within 0.4 Å of the sum of two covalent radii, or 0.3 Å with H.", "binding": "No atom of it is within bonding distance of the surface. It accepts 1 hydrogen bond.", "hydrogen_bonds_ang": [{"surface O–H···I": 2.72}], "height_of_its_lowest_C_over_the_outermost_O_ang": -0.23, "its_most_changed_bonds_free_and_adsorbed_ang": {"I–C": [[2.167, 2.185]], "C–H": [[1.089, 1.095], [1.094, 1.089], [1.086, 1.087], [1.089, 1.089]], "C–C": [[1.508, 1.505]]}, "largest_move_in_the_slab_but_for_H_ang": {"O": 0.1}, "shortest_distance_to_its_periodic_images_ang": 8.9}, "parts_of_the_energy_eV": {"straining_the_slab": 0.04, "straining_the_adsorbate": 0.0, "joining_the_two_in_those_shapes": -0.68}, "rVV10's_term_within_the_whole_eV": -0.33, "bader_charges_e": {"net_on_the_adsorbate's_atoms": 0.05, "at_its_closest_bonds_before_and_after": {"surface H (which had bonds to 1 O)": [0.61, 0.61], "adsorbate I (which had bonds to 1 C)": [-0.04, -0.06]}}, "dipole_of_the_free_adsorbate_debye": 2.11, "shift_of_the_vacuum_level_on_adsorption_eV": 0.03, "other_relaxed_structures": [{"binding": "Its I is near enough to the surface's Si for a long or partial bond.", "closest_bonds": ["adsorbate I (which had bonds to 1 C) to surface Si (which had bonds to 4 O), 2.92 Å"], "energy_from_the_same_zero_eV": -0.47}], "structure": {"about": "In Å, from the slab's nearest atom, with z along the outward normal.", "cell_ang": [[12.048, 0.0, 0.0], [-0.184, 12.041, 0.0], [0.0, 0.0, 31.0]], "adsorbate": ["C 1.27 1.85 3.78", "C 1.01 0.45 3.30", "I -1.09 -0.12 3.53", "H 0.69 2.59 3.22", "H 2.33 2.07 3.63", "H 1.04 1.97 4.84", "H 1.54 -0.31 3.87", "H 1.19 0.32 2.24"], "nearest_atoms_of_the_slab": ["O 0.00 0.00 0.00", "H -2.07 2.42 3.61", "O -1.92 3.37 3.67", "O 4.15 -0.36 2.78", "O -0.32 2.69 0.48", "O 0.90 -2.33 1.04", "O 2.92 -2.79 2.66", "Si -0.09 -1.64 -0.05", "O -0.17 5.37 1.48", "O 5.74 2.23 3.07", "Si -0.74 1.39 -0.44", "Si -0.90 4.23 0.56", "Si 4.15 -1.86 2.07", "Si 5.44 0.71 2.55", "O -3.96 -0.34 1.12", "Si 1.68 -3.54 1.81", "O -1.62 -2.06 0.26", "O 5.14 4.68 3.39"]}}, "orbital_levels_from_the_vacuum_eV": {"about": "A thin slab's edges differ from a thick crystal's, and may be those of either face. An empty level within 1.2 eV of the vacuum is left out.", "r²SCAN+rVV10": {"clean_slab_over_the_whole_zone": {"highest_filled": -8.0, "lowest_empty": -2.19}, "free_adsorbate": {"highest_filled": -6.31, "lowest_empty": -1.49}, "with_the_adsorbate_on_the_mesh": {"highest_filled": -6.8, "lowest_empty": -2.23, "shares_of_those_on_the_adsorbate": [0.93, 0.08]}}, "HSE06": {"clean_slab_over_the_whole_zone": {"highest_filled": -8.93, "lowest_empty": -2.01}, "free_adsorbate": {"highest_filled": -6.82, "lowest_empty": -1.26}, "with_the_adsorbate_on_the_mesh": {"highest_filled": -7.27, "lowest_empty": -2.02, "shares_of_those_on_the_adsorbate": [0.94, 0.07]}}}, "runs_below": "They are those on the slab with its adsorbate, and any that ran out of memory. The references' had like inputs, and are left out with their warnings. The first steps were stopped after six on purpose, which the DFT code can call a failure.", "run_times": ["search for poses with the learned potential PET-MAD-S 1.6.0 and D3 (103 atoms): 772 s on 16 vCPUs (Intel Xeon).", "r²SCAN+rVV10 first steps from several poses in the DFT code, 3 runs (103 atoms): 224 to 485 s each on 8 vCPUs (Intel Xeon).", "r²SCAN+rVV10 relaxation, 4 runs (103 atoms): 122 to 244 s each on 8 vCPUs (AMD EPYC, Intel Xeon).", "r²SCAN+rVV10 single point, 3 runs (103 atoms): 86 to 246 s each on 8 vCPUs (AMD EPYC, Intel Xeon).", "rev-vdW-DF2 and RPBE single points (103 atoms): 30 s on 8 vCPUs (AMD EPYC).", "HSE06 single point (103 atoms): 491 s on 8 vCPUs (Intel Xeon).", "run in the DFT code that needed more memory: 415 s on 8 vCPUs (AMD EPYC).", "ωB97M-V single point (103 atoms): 477 s on 16 vCPUs (AMD EPYC)."]}